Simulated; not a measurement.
{"compound": "Be4(NO3)6O", "formula": "Be4N6O19", "g_per_mol": 424.1, "ligands_with_charges_guessed_from_their_bond_lengths": {"NO3": "O=[N+]([O-])[O-], bound by 2 O to 2 metal atoms", "O": "[O-2], bound by 1 O to 4 metal atoms"}, "crystal": "The start is a measured structure (Troyanov et al., 2000, Zhurnal Neorganicheskoi Khimii 45 1941; COD 1526857). As it's used here, it's in P3 and is made of molecules, with 3 Be4N6O19 in a primitive cell.", "method": "Plane-wave PAW DFT in VASP 6.6.1, at 520 eV, without spin–orbit coupling. rev-vdW-DF2 relaxed the crystal, with its cell and in its starting symmetry unless a mode at Γ proved clearly unstable, and the free molecule. r²SCAN-D4, r²SCAN+rVV10 and, in all but the dearest crystals, PBE0-D4 are single points on those structures. The compound is taken to stay this crystal and to evaporate whole: melting, other crystal forms, the loss of a ligand and decomposition weren't calculated, so a value doesn't show that it can be sublimed. Each molecule is in a cube that keeps it over 9 Å from its images, with a dipole correction. The crystal's k-mesh is 3×2×2 for its energies, in a primitive cell of 6.5×13.6×13.6 Å. PBE0's exact exchange is cut off at 7 Å in both phases. No larger or smaller molecule was tried in the vapour. Every method shares rev-vdW-DF2's harmonic vibrations. The crystal has no thermal expansion or disorder, which overstates the entropy of sublimation and the pressure. The gas is ideal, with one conformer and any mirror image. Above its melting point the real pressure is the liquid's, which is lower. The vibrations come from finite differences, of 0.007 Å in the gas and 0.007 Å in the crystal, in a cell of 174 atoms at one k-point, with Phonopy and no dipole–dipole correction. Imaginary modes count as real, and none as under 8 cm⁻¹.", "known_errors": ["In a check against measurements, rev-vdW-DF2 met our marks for enthalpies and temperatures, but missed our mark for changes between like compounds. They're mostly halides, carbonyls, cyclopentadienyls and β-diketonates, with no amide or alkoxide. Some vibrations, single points and gases' shapes were redone after its first scores.", "On 69 measured crystals the enthalpy's mean error was 13% in rev-vdW-DF2, 13% in r²SCAN-D4, 19% in r²SCAN+rVV10 and 11% in PBE0-D4, with biases of +8%, +3%, +17% and +3%. Part of that is the measurements', as two of one compound differ by 13% on average, in the 39 that have several. In rev-vdW-DF2 the change between 92 like pairs was off by 14 kJ/mol (81% of its mean size), with the right sign in 40 of the 53 changes of 10 kJ/mol or more.", "On 29, the kelvins at which a measured pressure is reached were off by 8%, 12%, 8% and 12%, in that order of methods, and the pressures by a mean 1.0, 1.6, 1.0 and 1.7 powers of ten. For the 16 metal-organics, hypothetical packings included, log10 of the calculated pressure over the measured one averaged +1.2, +1.9, +0.1 and +2.4, and 9 M(acac)3's entropies of sublimation were 12 to 20% too high, which r²SCAN+rVV10's high enthalpies offset.", "Hypothetical packings were off by 24% in 25 enthalpies and 15% in 6 temperatures, in rev-vdW-DF2. The worst temperature, ZrBr4's, was off by -44%.", "A second DFT program, our DFT code, repeated 44 early crystals' static energies on the same structures. It differed by a mean 1.5% in r²SCAN+rVV10, but was always lower in rev-vdW-DF2: by 4 to 7% for compounds with carbon, and by up to 18% for halides.", "In small crystals, 680 eV (six tested) or finer grids (five) moved the static energies by 0.6% at most. Another 3 Å on the least vacuum and the mesh's least repeat (eleven) moved them by up to 0.3%, or 2% in SbI3. A larger cell for the vibrations moved six crystals' entropies by up to 1.6%, and their lowest optical modes by up to 7%, but in 39 whose first cell had forces of over 0.04 eV/Å it moved the entropy by up to 6%, and in 17 of those a low mode by 10 to 58%. ", "For a random 30 early molecules of over 35 atoms, a longer search of the gas's shapes, from another seed, gained at most 0.6 kJ/mol (0.3% of the static energy). "], "spin": {"net_unpaired_electrons": "0", "about": "No other spin of the crystal's own molecule was calculated."}, "sublimation": [{"change": "Be4(NO3)6O, crystal → Be4(NO3)6O, gas", "static_energy_kJ_per_mol": {"rev-vdW-DF2": 118.6, "r²SCAN-D4": 119.1, "r²SCAN+rVV10": 141.0, "PBE0-D4": 106.4, "range": "34.6 kJ/mol, 29% of their mean size"}, "enthalpy_at_298_K_kJ_per_mol": {"rev-vdW-DF2": 113.8, "r²SCAN-D4": 114.3, "r²SCAN+rVV10": 136.2, "PBE0-D4": 101.6, "range": "34.6 kJ/mol, 30% of their mean size"}, "entropy_at_298_K_and_1_bar_J_per_mol_K": 240, "zero_point_change_kJ_per_mol": -4.0}], "vapour_pressure_over_the_crystal": {"°C": [25, 75, 125, 175], "log10_Pa": {"r²SCAN-D4": [-2.5, 0.4, 2.5], "r²SCAN+rVV10": [-6.3, -2.9, -0.3, 1.6], "PBE0-D4": [-0.2, 2.3, 5.7]}, "K_at_which_it_is_133_Pa_(1_Torr)": {"rev-vdW-DF2": 386, "r²SCAN-D4": 387, "r²SCAN+rVV10": 463, "PBE0-D4": 344, "range": "119 K, 30% of their mean size"}}, "parts_of_the_first_static_energy_kJ_per_mol": {"parting_the_rigid_molecules_in_rev-vdW-DF2": 122.6, "their_relaxing_in_the_gas_in_rev-vdW-DF2": -4.0, "the_D4_term_of_r²SCAN-D4": 67.0, "the_D4_term_of_PBE0-D4": 112.3}, "in_rev-vdW-DF2": {"mean_bonds_Å": {"measured": {"Be–O": 1.637}, "relaxed_crystal": {"Be–O": 1.639}, "gas": {"Be–O": 1.637}}, "crystal": {"density_g_per_cm3": 2.033, "short_contacts_between_molecules_Å": {"O···N": 2.94, "O···O": 2.87, "N···N": 3.6, "O···Be": 3.17}, "lowest_optical_modes_at_Γ_cm-1": "19 28 37 37 42 46 46 50 52 52 56 56", "space_group": "P3", "hall_symbol": "P 3", "cell_Å_and_degrees": [13.615, 13.615, 6.474, 90.0, 90.0, 120.0], "fractional_sites": "O 0.6404 0.8590 0.2103; O 0.4756 0.9678 0.9624; O 0.5127 0.8576 0.4158; O 0.4989 0.6955 0.3064; O 0.3809 0.8779 0.6854; O 0.4272 0.7895 0.9237; O 0.3333 0.6667 0.5747; O 0.9006 0.6126 0.1464; O 0.6033 0.5585 0.3664; O 0.7873 0.4303 0.1020; O 0.8070 0.5537 0.8558; O 0.7209 0.5069 0.4834; O 0.8786 0.4600 0.5876; O 0.6667 0.3333 0.7517; O 0.2684 0.0179 0.9936; O 0.0511 0.7562 0.7476; O 0.2175 0.0648 0.2809; O 0.0893 0.9652 0.0384; O 0.1217 0.9085 0.5569; O 0.1804 0.1195 0.6500; O 0.0000 0.0000 0.3909; N 0.5536 0.8060 0.3080; N 0.4299 0.8822 0.8603; N 0.8345 0.5356 0.0385; N 0.6206 0.4968 0.4757; N 0.1952 0.0161 0.1009; N 0.0376 0.8256 0.6544; Be 0.3806 0.7964 0.4952; Be 0.3333 0.6667 0.8258; Be 0.6667 0.3333 0.0030; Be 0.7639 0.4578 0.6720; Be 0.1235 0.0224 0.4688; Be 0.0000 0.0000 0.1375"}, "gas": {"Be4(NO3)6O": {"search": "The learned potential OrbMol-v2 relaxed 8 shaken starts, with any groups turned, and no other isomer tried. DFT relaxed the shape that it has in the crystal's start, and the potential's lowest. The second ended lower, by 0.4 kJ/mol.", "ligand_atoms_at_bonding_distance": "Be has 4 O (×4)", "dipole_D": 0.02, "symmetry_within_0.3_Å": {"symmetry_number": 12, "is_chiral": true}, "lowest_modes_cm-1": "34 34 34 49 49 49 87 87 87 128 128 135", "structure_Å": "O 3.276 2.269 1.760; O -2.810 1.987 2.670; O 0.588 -3.143 2.958; O -0.588 3.143 -2.958; O 2.810 -1.987 -2.670; O -3.276 -2.269 -1.760; O 1.131 2.041 1.390; O 2.591 0.537 0.610; O -1.456 2.085 0.954; O 1.368 -1.409 1.876; O 0.216 2.506 -1.025; O 2.022 -1.693 -0.650; O -1.737 0.173 2.080; O -0.701 -2.163 1.486; O -0.883 1.066 -2.337; O 1.172 -0.565 -2.384; O -2.490 -1.080 -0.099; O -1.233 -1.498 -1.901; O 0.000 0.000 0.000; N 2.369 1.641 1.273; N -2.032 1.437 1.931; N 0.425 -2.273 2.139; N -0.425 2.273 -2.139; N 2.032 -1.437 -1.931; N -2.369 -1.641 -1.273; Be -0.026 1.594 0.317; Be 1.438 -0.617 0.441; Be -1.185 -0.738 0.833; Be -0.227 -0.240 -1.592"}}}, "run_times": ["r²SCAN single point on a molecule, to choose its spin, in VASP (29 atoms): 108 s on 16 vCPUs (AMD EPYC).", "rev-vdW-DF2 relaxation of a crystal and its cell in VASP (87 atoms): 3,940 s on 16 vCPUs (AMD EPYC).", "rev-vdW-DF2 force constants of a crystal by finite differences in VASP, 7 runs (174 atoms): 3,277 to 4,536 s each on 16 vCPUs (AMD EPYC, Intel Xeon).", "phonons and free energies from the force constants, in Phonopy (87 atoms): 5 s on 4 vCPUs (AMD EPYC).", "single points on a crystal, up to r²SCAN+rVV10, in VASP (87 atoms): 1,185 s on 16 vCPUs (Intel Xeon).", "single points on a crystal, up to PBE0, in VASP (87 atoms): 10,962 s on 32 vCPUs (Intel Xeon).", "rev-vdW-DF2 single point on a molecule in its crystal's shape, in VASP, 3 runs (29 atoms): 101 to 180 s each on 16 vCPUs (Intel Xeon).", "a search of a molecule's shapes, with the learned potential OrbMol-v2 (29 atoms): 37 s on 8 vCPUs (AMD EPYC).", "rev-vdW-DF2 relaxation of a molecule in VASP, 2 runs (29 atoms): 598 to 1,654 s each on 16 vCPUs (AMD EPYC, Intel Xeon).", "rev-vdW-DF2 force constants of a molecule by finite differences in VASP (29 atoms): 1,341 s on 16 vCPUs (Intel Xeon).", "single points on a molecule, up to r²SCAN+rVV10, in VASP (29 atoms): 509 s on 16 vCPUs (AMD EPYC).", "single points on a molecule, up to PBE0, in VASP (29 atoms): 478 s on 16 vCPUs (Intel Xeon)."]}